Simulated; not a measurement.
{"formula": "CsLaSnSe3", "space_group": "P2_1/m", "property": "effective masses", "method": {"name": "r²SCAN+rVV10 without spin–orbit coupling or phonons, as the bare bands' conductivity masses, averaged over each edge's carriers at 300 K", "program": "The DFT code and BoltzTraP2 26.3.1", "known_error": "In our tests against HSE06 with spin–orbit coupling, r²SCAN's mean masses were 8% off for the electrons of 12 semiconductors and 13% off for the holes of nine, which were mostly too light."}, "notes": ["A carrier's mass is the harmonic mean over directions.", "The distance to the next band is the least at one k-point, among the states within 0.1 eV of the edge.", "Spin–orbit coupling on its heavy atoms can change the masses markedly.", "Coordinates of k are in the reciprocal axes of the conventional cell.", "The remaining notes are on the crystal's structure and ground state.", "The gap in r²SCAN+rVV10 is typically 20 to 30% too narrow, by our tests."], "structure": {"cell": {"a": 9.209, "b": 4.307, "c": 11.753, "beta": 108.18}, "sites": [["Cs", "2e", 0.2417, 0.25, 0.2779], ["La", "2e", 0.648, 0.25, 0.1524], ["Sn", "2e", 0.134, 0.25, 0.5606], ["Se", "2e", 0.1058, 0.25, 0.7768], ["Se", "2e", 0.5863, 0.25, 0.8899], ["Se", "2e", 0.6663, 0.25, 0.4169]], "relaxed_in": "r²SCAN+rVV10", "starting_structure": "a calculated one from the Alexandria database"}, "values": {"electron_mass_mₑ": 0.45, "electron_masses_by_direction_mₑ": {"along b": 0.17, "at 3° from a": 1.6, "at 3° from the normal to the ab plane": 4.3}, "electron_density_of_states_mass_mₑ": 0.84, "effective_density_of_conduction_states_at_300_K_per_cm3": 1.9e+19, "conduction_bottom_at": "Γ", "distance_to_the_next_conduction_band_eV": 0.8, "hole_mass_mₑ": 1.2, "hole_masses_by_direction_mₑ": {"along b": 0.45, "at 2° from [101]": 4.1, "at 12° from [10−1]": 41}, "hole_density_of_states_mass_mₑ": 4.3, "effective_density_of_valence_states_at_300_K_per_cm3": 2.2e+20, "valence_top_at": "near k = (0.04, 0.1, −0.06)", "distance_to_the_next_valence_band_eV": 0.61}, "ground_state": {"method": "r²SCAN+rVV10", "program": "dft", "energy_above_hull_meV_per_atom": 28, "magnetic_order": "none"}, "run_times": {"this_property": ["r²SCAN+rVV10 single point with band energies, 6 runs (12 atoms, 24 k-points): from 8 s (bands at 39 k-points) to 36 s (bands at 320 k-points) on 16 vCPUs (Intel Xeon), summing to 2.4 min.", "r²SCAN+rVV10 single point with band energies (12 atoms, 24 k-points, bands at 1 k-point): 10 s on 4 vCPUs (Intel Xeon).", "BoltzTraP2, band interpolation and Boltzmann transport (12 atoms, 2 bands, 682 irreducible k-points): 20 s on 4 vCPUs (AMD EPYC).", "Together these used 40 vCPU-minutes."]}}